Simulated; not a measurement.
{"reaction": "[GeEt2]2 → 2 GeEt2", "what": "Splitting the dimer of diethylgermanium, in the gas", "ligands": {"Et": "ethyl"}, "about": "Each species is calculated as one uncharged molecule in vacuum, in its lowest form found, whatever its form in a real solid, liquid or vapour. Molecules are chosen to fill series, and some have never been made.", "series": ["Splitting the dimer of MEt2, in the gas", "Splitting the dimer of GeZ2, in the gas"], "method": {"program": "The DFT code, in Gaussian basis sets, with all electrons and scalar relativity (X2C).", "structures": "Shapes, conformers and spins were searched with the learned potential OrbMol-v2. The lowest few of each spin were then relaxed in PBE0-D3(BJ), which also gave the harmonic vibrations. That used x2c-TZVPPall on C and H, and the energies' basis on other atoms.", "energies": "Single points on those structures, each with a search for lower electronic states, in x2c-TZVPPall (quadruple zeta from K on) with added diffuse functions, and with no counterpoise correction. Open shells are unrestricted, and so is a singlet where that lowers it. Each species has the spin that is lowest in ωB97M-V, which is the main method. ωB97M(2) is a double hybrid.", "CCSD(T)": "On restricted Hartree–Fock orbitals, in x2c-TZVPPall, plus MP2's change on going to x2c-QZVPPall with added diffuse functions. Hf to Hg instead have cc-pwCVTZ-PP and cc-pwCVQZ-PP, with core potentials. The valence is correlated, with any shells just under it, and the rest is frozen. It isn't extrapolated to a complete basis.", "thermal_terms": "An ideal gas at 1 bar, of rigid rotors with PBE0-D3(BJ)'s unscaled harmonic vibrations. The entropy of modes under about 100 cm⁻¹ is damped by Grimme's formula. Only one conformer counts, so entropies and free energies of floppy molecules are rough. All the methods share these terms, and the spin–orbit shift.", "charges_and_bond_orders": "Intrinsic charges and spin populations come from the DFT code's own form of intrinsic atomic orbitals, and bond orders are Wiberg–Mayer indices in similar orbitals.", "spin_orbit_coupling": "Only degenerate radicals' first-order lowering is counted, from their PBE0 orbitals, or for a free atom from the DFT code's built-in PBE atom."}, "check_against_measurements": "This reaction counts as unchecked, as the check had too few cases like it. On 20 measured enthalpies of splitting dimers (halides of Li, Na, K, Al, Ga, In, Sn and Fe, and Al2Me6), ωB97M-V is off by a mean of 5 kJ/mol (3.1%), and passes the marks that were set beforehand.", "check_of_the_search": "Of 139 random reactions that were searched again, with 2.5 times the effort and other random starts, 0 of 263 species and 2 of 32 saddles came out over 4 kJ/mol lower. The largest fall in a barrier was 41 kJ/mol (13%). The reaction enthalpies moved by a mean of 0.1 kJ/mol (0.04%). That leaves out 1 whose repeat hadn't ended.", "doubts": ["Some of these results are doubtful; see the notes after them."], "products_less_reactants": {"enthalpy_at_298_K_kJ_per_mol": {"ωB97M-V": 136.9, "PBE0-D3(BJ)": 174.7, "r²SCAN-D4": 183.9, "ωB97M(2)": 158.9, "CCSD(T)": 171.1}, "agreement": "The 5 values agree on its sign. They span 47 kJ/mol, or 34% of ωB97M-V's.", "its_parts_kJ_per_mol": {"ωB97M-V electronic energy": 151.9, "spin–orbit shift": 0.0, "PBE0-D3(BJ) zero-point energy": -16.1, "heating to 298 K": 1.2}, "PBE0-D3(BJ)_entropy_at_298_K_J_per_mol_K": 195, "ωB97M-V_Gibbs_energy_at_1_bar_kJ_per_mol": {"298 K": 79, "500 K": 37, "700 K": -4}, "D3(BJ)_dispersion's_part_of_PBE0's_value_kJ_per_mol": 20.4}, "ceilings_on_the_rate": {"method": "A rough ceiling, as no path was searched: the equilibrium constant, times the rate at which the two products would rejoin if every collision of hard spheres 5 Å across did so, and at most kT/h. A barrier to rejoining, a change of spin or the need to line up makes the real rate lower, perhaps by powers of ten. It's the forward rate alone, in the high-pressure limit, so a small molecule at a reactor's pressure can be far slower, and a surface far faster. The rates aren't checked against measurements, and an error of 10 kJ/mol changes one 8-fold at 300 °C. The methods share their entropies, whose error can be tenfold too, and isn't in the spread.", "200 °C": {"log10_of_the_rate_per_s": {"ωB97M-V": 4.6, "PBE0-D3(BJ)": 0.5, "r²SCAN-D4": -0.6, "ωB97M(2)": 2.2, "CCSD(T)": 0.9}, "spread_across_methods_in_powers_of_ten": 5.2, "in_ωB97M-V": {"set_by": "the products' parting", "ΔH_kJ_per_mol": 136, "log10_of_the_prefactor_of_exp(−ΔH/RT)_per_s": 19.6}}, "300 °C": {"log10_of_the_rate_per_s": {"ωB97M-V": 7.3, "PBE0-D3(BJ)": 3.9, "r²SCAN-D4": 3.0, "ωB97M(2)": 5.3, "CCSD(T)": 4.2}, "spread_across_methods_in_powers_of_ten": 4.3, "in_ωB97M-V": {"set_by": "the products' parting", "ΔH_kJ_per_mol": 135, "log10_of_the_prefactor_of_exp(−ΔH/RT)_per_s": 19.6}}, "400 °C": {"log10_of_the_rate_per_s": {"ωB97M-V": 9.2, "PBE0-D3(BJ)": 6.2, "r²SCAN-D4": 5.5, "ωB97M(2)": 7.5, "CCSD(T)": 6.5}, "spread_across_methods_in_powers_of_ten": 3.6, "in_ωB97M-V": {"set_by": "the products' parting", "ΔH_kJ_per_mol": 134, "log10_of_the_prefactor_of_exp(−ΔH/RT)_per_s": 19.5}}}, "species": [{"species": "[GeEt2]2", "name": "diethylgermanium dimer", "formula": "C8H20Ge2", "spin": "singlet", "starts_relaxed": {"by the learned potential": 64, "by DFT, until clearly higher": 3}, "in_PBE0-D3(BJ)": {"bonds_to_the_centre": [{"ligand": "Et", "count": 4, "distances_Å": {"Ge–C": 1.974}, "bond_order": 0.93, "relaxed_force_constant_N_per_m": 222, "ligand's_intrinsic_charge_e": -0.19}], "angles_degrees": {"C–Ge–C": [108]}, "distance_between_the_centres_Å": 2.293, "bond_order_between_the_centres": 1.65, "centre's_charge_e": {"intrinsic": 0.38, "Bader": 0.69}, "dipole_moment_D": 0.01, "highest_filled_level_eV": -5.14, "orbital_gap_eV": 3.63, "zero_point_energy_kJ_per_mol": 688.4, "entropy_at_298_K_J_per_mol_K": 552, "strongest_harmonic_infrared_bands_[cm⁻¹,km/mol]": [[1494, 59], [3036, 180], [3048, 52], [3102, 97], [3119, 49]], "atoms_Å": "Ge 0.000 0.000 0.000; C -0.019 -2.943 0.282; C -0.934 -1.730 0.187; H 0.592 -3.048 -0.616; H 0.661 -2.871 1.133; H -0.595 -3.865 0.405; H -1.621 -1.825 -0.654; H -1.550 -1.644 1.087; C 2.372 1.238 1.242; C 1.389 0.091 1.398; H 3.059 1.296 2.089; H 1.859 2.200 1.168; H 2.973 1.118 0.339; H 1.911 -0.869 1.417; H 0.851 0.167 2.348; Ge 0.575 0.699 -2.107; C 0.586 3.649 -2.335; C 1.502 2.433 -2.291; H 0.009 3.740 -1.413; H -0.125 3.590 -3.161; H 1.158 4.572 -2.466; H 2.216 2.514 -1.470; H 2.091 2.366 -3.211; C -1.806 -0.535 -3.351; C -0.818 0.609 -3.503; H -2.495 -0.584 -4.199; H -1.299 -1.500 -3.283; H -2.408 -0.417 -2.447; H -1.336 1.571 -3.520; H -0.280 0.532 -4.453"}}, {"species": "GeEt2", "name": "diethylgermanium", "formula": "C4H10Ge", "spin": "singlet", "spins_tried": ["singlet", "triplet"], "starts_relaxed": {"by the learned potential": 38, "by DFT, until clearly higher": 5}, "in_PBE0-D3(BJ)": {"bonds_to_the_centre": [{"ligand": "Et", "count": 2, "distances_Å": {"Ge–C": 1.995}, "bond_order": 0.96, "relaxed_force_constant_N_per_m": 206, "ligand's_intrinsic_charge_e": -0.25}], "angles_degrees": {"C–Ge–C": [96]}, "centre's_charge_e": {"intrinsic": 0.5, "Bader": 0.83}, "dipole_moment_D": 1.01, "highest_filled_level_eV": -5.94, "orbital_gap_eV": 3.78, "zero_point_energy_kJ_per_mol": 336.1, "entropy_at_298_K_J_per_mol_K": 374, "strongest_harmonic_infrared_bands_[cm⁻¹,km/mol]": [[523, 28], [2999, 43], [3034, 98], [3098, 51], [3108, 67]], "atoms_Å": "Ge 0.000 0.000 0.000; C 1.936 -0.177 -2.264; C 0.455 -0.237 -1.927; H 2.119 -0.242 -3.340; H 2.388 0.754 -1.912; H 2.486 -0.995 -1.793; H -0.094 0.571 -2.431; H -0.006 -1.164 -2.288; C -2.783 -0.303 1.038; C -1.904 -0.568 -0.173; H -3.794 -0.700 0.912; H -2.878 0.767 1.236; H -2.366 -0.755 1.941; H -2.323 -0.126 -1.084; H -1.842 -1.646 -0.382"}}], "notes_on_the_results": {"doubts": ["ωB97M-V's reaction energy is 34 kJ/mol below CCSD(T)'s 186 (both electronic), so the main value is unsure."], "remarks": ["The dimer is held by a bond between its centres, with no bridge."]}, "run_times": ["search over shapes, conformers and spins, with the learned potential OrbMol-v2, 2 runs (15 to 30 atoms): 63 to 449 s each on 4 vCPUs (AMD EPYC).", "PBE0-D3(BJ) relaxations and vibrations, in the DFT code (30 atoms): 642 s on 16 vCPUs (AMD EPYC).", "single points in four functionals, with PBE0's charges and bond orders, in the DFT code (30 atoms): 421 s on 16 vCPUs (Intel Xeon).", "PBE0-D3(BJ) relaxations and vibrations, in the DFT code (15 atoms): 306 s on 4 vCPUs (AMD EPYC).", "single points in four functionals, with PBE0's charges and bond orders, in the DFT code (15 atoms): 162 s on 4 vCPUs (AMD EPYC).", "CCSD(T) in a triple-zeta basis, and MP2 in a quadruple-zeta one, in the DFT code (30 atoms): 55 s on one H200.", "CCSD(T) in a triple-zeta basis, and MP2 in a quadruple-zeta one, in the DFT code (15 atoms): 70 s on 16 vCPUs (AMD EPYC)."]}